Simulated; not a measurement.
{"material": "amorphous Ge₅₀Sb₂₀S₃₀", "nominal_atomic_percent": {"Ge": 50.0, "S": 30.0, "Sb": 20.0}, "how_its_cells_were_made": "A learned potential (a NEP) cooled 6 melts of about 100 atoms (starting temperature 1200 K) at 0.7 K/ps, under 0.3 GPa, and another, PET-MAD, annealed them. VASP, in r²SCAN+rVV10 without spin, then relaxed each glass's atoms and volume at 0 K. The melts were cooled under a load, which was chosen to bring six trial glasses near their measured densities. So fast a quench leaves more disorder than a real glass has, and the composition may really crystallise or unmix.", "cell": "Number 1 of 6. One cell's values scatter about the glass's.", "atoms_in_the_cell": {"Ge": 50, "S": 30, "Sb": 20}, "structure": {"method": "A learned potential's quench, last relaxed in r²SCAN+rVV10 by our DFT code.", "cubic_cell_side_angstrom": 13.569, "positions_angstrom": {"Ge": [[5.53, 4.12, 6.33], [2.7, 7.11, 8.24], [5.3, 10.37, 9.63], [10.67, 9.08, 4.77], [9.59, 5.35, 8.91], [3.29, 9.5, 8.59], [12.05, 3.84, 6.42], [5.5, 12.54, 8.52], [6.76, 4.33, 0.08], [6.79, 2.44, 9.38], [4.65, 11.23, 11.86], [4.01, 3.02, 1.24], [11.55, 0.98, 11.57], [0.8, 7.25, 4.9], [4.41, 1.19, 4.54], [7.0, 1.59, 2.25], [2.58, 11.11, 6.81], [4.05, 5.45, 9.61], [12.56, 8.34, 6.38], [2.33, 10.34, 12.24], [0.23, 11.53, 12.87], [12.46, 4.71, 2.07], [12.83, 11.94, 8.72], [8.2, 7.52, 0.27], [7.85, 9.57, 12.52], [13.17, 3.02, 0.28], [10.17, 4.77, 3.25], [0.78, 5.54, 11.08], [2.79, 8.02, 13.21], [10.07, 6.14, 12.91], [12.25, 6.66, 0.5], [0.91, 5.25, 3.39], [8.51, 1.97, 7.58], [9.07, 11.24, 9.0], [4.42, 5.99, 2.46], [0.16, 10.66, 6.72], [6.62, 11.95, 6.39], [3.85, 5.07, 4.78], [5.84, 6.62, 0.11], [13.51, 0.67, 6.31], [3.17, 11.77, 4.4], [10.75, 11.64, 4.74], [7.84, 4.46, 10.37], [6.47, 9.15, 3.27], [2.56, 9.08, 1.97], [9.58, 11.22, 12.96], [6.63, 0.19, 10.4], [12.39, 8.72, 10.7], [11.81, 10.02, 12.85], [13.32, 12.92, 10.94]], "S": [[2.27, 0.26, 4.28], [13.0, 12.12, 5.06], [11.86, 8.79, 1.23], [11.15, 5.58, 5.28], [7.19, 6.94, 3.76], [2.97, 7.01, 5.94], [11.22, 10.34, 9.09], [11.86, 1.05, 0.38], [4.85, 0.93, 2.11], [2.21, 5.91, 1.68], [7.76, 1.0, 4.23], [5.38, 12.53, 4.5], [0.91, 9.04, 3.54], [12.32, 2.2, 4.93], [0.46, 4.72, 7.11], [1.66, 10.18, 10.03], [2.13, 3.67, 4.48], [0.69, 2.67, 9.74], [0.39, 7.33, 12.55], [2.91, 5.05, 11.53], [8.18, 0.64, 0.63], [7.0, 3.79, 2.29], [11.7, 0.13, 7.83], [10.81, 12.57, 2.7], [5.95, 10.36, 13.5], [5.29, 2.86, 12.84], [2.98, 11.31, 2.16], [4.24, 8.25, 3.28], [6.12, 6.07, 7.36], [5.01, 13.47, 11.93]], "Sb": [[12.49, 3.62, 11.28], [1.89, 1.69, 0.05], [1.99, 0.8, 10.69], [10.14, 7.28, 10.59], [4.33, 2.98, 8.44], [8.9, 8.92, 6.8], [6.16, 6.46, 10.94], [9.12, 3.67, 12.59], [0.32, 13.21, 1.38], [8.51, 6.09, 6.61], [8.58, 12.06, 1.77], [9.26, 13.04, 11.03], [0.08, 6.68, 8.65], [8.0, 3.31, 5.33], [6.21, 9.36, 6.02], [9.15, 12.94, 6.79], [3.16, 0.04, 7.81], [7.51, 8.91, 9.94], [10.77, 3.0, 8.61], [9.37, 7.46, 2.77]]}}, "density": {"method": "The volume that VASP's r²SCAN+rVV10 gave after the learned potential's quench.", "known_error": "It was about 4% under the measured density in 32 chalcogenide glasses and films.", "g_per_cm3": 4.67}, "thermal_conductivity": {"method": "Calculated by the harmonic theory of Allen and Feldman, in r²SCAN+rVV10 without spin, by our plane-wave PAW DFT code. That relaxed the cell's atoms again at its volume, to 0.003 eV/Å, and found its force constants by perturbation theory, at 300 eV and Γ. They were interpolated to 4×4×4 wavevectors. The long-ranged forces of the Born charges are left out in this cell, where the filled and empty levels at that k-point, which may be a defect's, lie within 0.5 eV, and the levels there are smeared by 0.05 eV. A mode's diffusivity sums its couplings to the others by the heat flux, and we gave that sum's delta function a Gaussian's standard deviation of 0.5 meV, which is four spacings of the lower half of the modes. The modes have Bose–Einstein statistics, and the structure is frozen at every temperature. Anharmonicity, the long free paths of sound waves, any electrons' heat and a film's interfaces are left out.", "known_error": "It usually reads low, and it failed its check on changes. For about 35 chalcogenide glasses and films at room temperature, it gave a median of about 0.75 of the measured value, and 0.6 to 1.15 for eight in ten. Most bulk selenides read about 0.7, as did Ge₂Sb₂Te₅, the best-measured film, while one laboratory's films and two Te-rich glasses mostly read high. It followed the changes among bulk Ge–Ga–Se glasses, but among like tellurides it did worse than assuming none. Other temperatures are unchecked, and many such glasses soften or crystallise below 600 K.", "at_300_k_w_per_m_k": 0.222, "along_x_y_and_z_at_300_k_w_per_m_k": [0.229, 0.222, 0.214], "by_temperature_w_per_m_k": {"100 K": 0.194, "150 K": 0.21, "200 K": 0.216, "250 K": 0.22, "300 K": 0.222, "400 K": 0.224, "500 K": 0.225, "600 K": 0.225}}, "run_times": ["r²SCAN+rVV10 relaxation, perturbation theory and Allen–Feldman sums in our DFT code (100 atoms): 794 s on 16 vCPUs (AMD EPYC)."]}